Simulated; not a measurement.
{"formula": "V2Te3", "space_group": "P2_1/m", "property": "magnetic moments under pressure", "method": {"name": "r²SCAN, from cells of slightly less and more volume with the shape and atoms relaxed, at 0 K", "program": "dft", "known_error": "In our tests of r²SCAN on three strongly magnetic metals, the net moment's fall with pressure was within 12% of the measured one in two of them, but three times too small in YFe₂, and in 29 crystals whose d ln m/d ln V was 1 or more, another meta-GGA found no magnetic order in half, and typically differed by a factor of two in the rest."}, "notes": ["r²SCAN can give V, Cr or Mn moments that are too large, or that the real metal lacks, and may then make it far too soft. In one test, on ten metals in which a third or more of the atoms were of those elements and had at least 1 μB, three bulk moduli were 24 to 43% below the measured ones, and the rest within 18%.", "The values leave out spin–orbit coupling.", "The remaining notes are on the crystal's structure and ground state.", "r²SCAN can give a metal moments that are too large, or that the real one lacks, and can choose the wrong order.", "r²SCAN's large moments on V made several metals' volumes over 5% too large in our tests."], "values": {"log_moment_slope_with_log_volume": 0.5, "hydrostatic_bulk_modulus_GPa": 48.7}, "structure": {"cell": {"a": 6.883, "b": 3.961, "c": 9.502, "beta": 104.17}, "sites": [["V", "2e", 0.1137, 0.25, 0.1456], ["V", "2e", 0.2923, 0.25, 0.5012], ["Te", "2e", 0.5238, 0.25, 0.3151], ["Te", "2e", 0.7402, 0.25, 0.9975], ["Te", "2e", 0.9678, 0.25, 0.6551]], "relaxed_in": "r²SCAN", "starting_structure": "a calculated one from the Alexandria database"}, "ground_state": {"method": "r²SCAN", "program": "dft", "energy_above_hull_meV_per_atom": 28, "magnetic_order": "ferrimagnetic", "kind_of_order_is_decided_in_this_method": false}, "notes_on_the_results": {"notes": ["With 2% less and more volume (steps of 0.02 in ln V), and the shape and atoms relaxed, in the same magnetic order, the pressure changes by +1.03 and −0.92 GPa, which is a bulk modulus of 48.7 GPa. Each 1% of volume changes a by 0.35%, b by 0.27% and c by 0.40%, and the angles too.", "The integral of the spin density's size, which is 1.06 μB per atom, changes by −1.03% when squeezed and by +0.99% when stretched, so d ln m/d ln V is 0.50. The net moment changes by +0.001 and −0.001 μB per formula unit.", "The remaining notes are on the crystal's structure and ground state.", "Another structure of this formula, one built by analogy in space group P-1, lies 24 meV per atom below the crystal.", "Its opposed V moments are equal, as in an antiferromagnet, and it counts as ferrimagnetic only because no symmetry relates their sites."]}, "run_times": {"this_property": ["r²SCAN relaxation in a fixed cell, 7 runs (10 atoms, 360 k-points, spin-polarised): from 39 s (3 steps) to 69 s (4 steps) on 16 vCPUs, summing to 6.0 min."]}}